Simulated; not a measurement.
{"formula": "Na2Ni(NH3)2(NH2)4", "space_group": "I4/m", "property": "relaxed structure and formation energy", "method": {"name": "r²SCAN+rVV10", "program": "dft", "known_error": "On molecular and organic crystals with hydrogen in our tests, none with a Hubbard U, it put 14 formation energies 0.1 eV per atom below their measured enthalpies, and made volumes 5% too small, on average. Its competing phases and elements may have used any of our builds. Put on one zero, their energies agreed within 0.13 meV per atom in nine of ten, but about one magnetic run in fifty ended in another state."}, "notes": ["The hull is built from a list of measured and predicted phases of these elements, in the same method. Most of those were relaxed by a learned potential and then loosely by DFT, which in a few left the potential's cell as it was.", "In our tests the cohesive energies of 22 transition metals missed by 0.4 eV per atom on average, and a compound carries its elements' errors in proportion.", "The formation energy leaves out zero-point energy, which matters with so much hydrogen, and in our tests those of compounds rich in N–H bonds lay 0.06 to 0.19 eV per atom below their measured enthalpies.", "The cohesive energy is relative to free atoms, and not to free molecules.", "A label such as N1 counts that element's sites, in the structure's order.", "Our list of phases has no other structure of this formula, so none was compared."], "caution": "Some of these results are doubtful; see the notes after them.", "structure": {"cell": {"a": 8.73, "c": 10.426}, "sites": [["Na", "8h", 0.1273, 0.2156, 0], ["Ni", "4e", 0, 0, 0.1939], ["N", "8h", 0.2256, 0.4756, 0], ["N", "16i", 0.055, 0.7891, 0.1814], ["H", "8h", 0.147, 0.5618, 0], ["H", "16i", -0.0257, 0.716, 0.2173], ["H", "16i", -0.0066, 0.207, 0.4215], ["H", "16i", 0.146, 0.7693, 0.2401]], "relaxed_in": "r²SCAN+rVV10", "before_relaxation": {"source": "a calculated one from the Materials Project", "space_group": "I4/m", "cell": {"a": 9.061, "c": 11.348}, "sites": [["Na", "8h", 0.1004, 0.2352, 0], ["Ni", "4e", 0, 0, 0.1758], ["N", "8h", 0.216, 0.4981, 0], ["N", "16i", 0.0696, 0.8005, 0.166], ["H", "8h", 0.1437, 0.5858, 0], ["H", "16i", 0.0112, 0.7353, 0.2236], ["H", "16i", 0.0162, 0.2178, 0.4281], ["H", "16i", 0.1754, 0.7939, 0.199]]}}, "values": {"formation_energy_eV_per_atom": -0.368, "energy_above_hull_meV_per_atom": 0, "cohesive_energy_eV_per_atom": 3.35, "band_gap_eV": 1.94, "gap_is_direct": true, "least_direct_gap_eV": 1.94, "density_g_per_cm3": 1.7, "volume_Å3_per_atom": 8.64, "magnetic_order": "none", "dimensions_of_bonding": 0, "is_polar": false, "nearest_neighbours_Å": {"N–H": 1.02, "Ni–N": 1.91, "Na–N": 2.43}, "neighbours": {"Na": "5 N (1 at 2.43, 2 at 2.46 and 2 at 2.47 Å) [distorted NaN₅ square pyramid]", "Ni": "4 N at 1.91 Å [NiN₄ square]", "N1": "3 H at 1.02 Å and 1 Na at 2.43 Å", "N2": "2 H at 1.02 Å (102° apart), 1 Ni at 1.91 Å and 2 Na at 2.46 and 2.47 Å", "H1": "1 N at 1.02 Å, facing 2 N at 2.86 Å (N–H···N 135°, beyond van der Waals contact)", "H2 and H4": "1 N at 1.02 Å, facing 1 N at 2.78 to 2.89 Å (N–H···N 160 to 170°, beyond van der Waals contact)", "H3": "1 N at 1.02 Å, facing 1 N at 2.54 Å (N–H···N 139°)"}, "shortest_distances_of_other_pairs_Å": {"Na–Ni": 2.98, "Na–Na": 3.09}, "lowest_mixture_of_other_formulas": [{"formula": "NH3", "space_group": "P2_13", "share_of_atoms": 0.58, "formation_energy_eV_per_atom": -0.365, "structure_is_from": "the Materials Project"}, {"formula": "NaNH2", "space_group": "Fddd", "share_of_atoms": 0.348, "formation_energy_eV_per_atom": -0.436, "structure_is_from": "the Materials Project"}, {"formula": "Ni", "share_of_atoms": 0.043}, {"formula": "N2", "space_group": "P4_2/mnm", "share_of_atoms": 0.029, "formation_energy_eV_per_atom": -0.047, "structure_is_from": "the Materials Project"}], "energy_above_that_mixture_meV_per_atom": -4}, "notes_on_the_results": {"notes": ["DFT reaches this structure both by itself and after a learned potential has taken the relaxation's first steps. No distortion of lower symmetry was looked for, except any that an order of spins or orbitals brings, so the crystal may be unstable against one.", "Through its 5 N, Na shares edges with 2 Na and 2 Ni. Through its 4 N, Ni shares edges with 4 Na.", "The strongest bonds, judged by their lengths, form separate Na₄Ni₂N₁₂H₂₈ groups, and the shortest contact between those is H–H at 1.86 Å. Between atoms other than H it is N–N at 3.38 Å.", "The formation energy is relative to bcc Na, ferromagnetic fcc Ni, N₂ molecules and H₂ molecules.", "No moments survive from a start with parallel spins.", "The band gap is direct, at Γ.", "In our tests on crystals of molecules, so narrow a gap in r²SCAN+rVV10 was typically 40 to 50% narrower than HSE06's."]}, "run_times": {"relaxation_and_ground_state": ["The learned potential PET-OMat, first guess at the structure, which DFT may not use (46 atoms): 19 s on 4 vCPUs (AMD EPYC).", "r²SCAN+rVV10 single point, 2 runs (46 atoms, 3×3×3 k-mesh, spin-polarised): 7 to 9 s each on 16 vCPUs (AMD EPYC).", "r²SCAN+rVV10 relaxation, 4 runs (46 atoms): from 9 s (16 k-points, 4 steps) to 18 s (3×3×3 k-mesh, 10 steps) on 16 vCPUs (AMD EPYC), summing to 51 s.", "r²SCAN+rVV10 single point with band energies, 2 runs (46 atoms, 3×3×3 k-mesh): 6 s (bands at 8 k-points) and 7 s (bands at 44 k-points) on 16 vCPUs (AMD EPYC).", "Together these used 23 vCPU-minutes."]}}